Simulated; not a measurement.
{"formula": "Zn2As2O7", "space_group": "C2/c", "property": "orbital make-up of the electronic states", "method": {"name": "r²SCAN, with Löwdin's projections of the states", "program": "our DFT code", "known_error": "In our tests on 61 crystals, our DFT code and VASP agreed within 0.05 eV on a centre and 1 point on a share nine times in ten, but another choice of orbitals often changes a share by 10 to 60% of itself, and typically moves a centre by 0.1 eV, or by 0.3 for an early metal's d and 0.7 for a metal's p."}, "notes": ["Our DFT code projects the states on free atoms' orbitals, made orthogonal by Löwdin's method, and our own script averages over energy, so counts and shares are approximate.", "A shell's centre is the mean energy of the middle 80% of its filled states, over all its element's atoms, and its marks are the means around their 10% and 90% points. Its count includes its share of the bonds, so a formally empty shell has one too.", "What a shell has below the lowest energy that is counted, as in the 2s bands of N, O and F, is left out, so its count can be short.", "In our tests against measurement (in arXiv:1505.05245 and arXiv:2007.11150), r²SCAN put the d states of Zn and Cd 1.6 to 3.2 eV too high.", "Energies are from the valence-band top, and states are counted down to −12 eV, or −17 for Zn 3d and As 4s. A shell may have gaps between its marks, so its centre is a mean and needn't be a level. Weight in a distant band can pull a mark far out, and the centre too.", "The shares of the highest filled and the lowest empty state are means over any states that are degenerate with them. Those within 0.3 eV can differ, since a flatter band nearby can outweigh that state.", "The remaining notes are on the crystal's structure and ground state.", "A crystal with this formula and space group has been made, but this one began from another, predicted structure, and needn't have the same arrangement of atoms.", "The gap in r²SCAN is typically 20 to 30% too narrow, by our tests."], "caution": "Some of these results are doubtful; see the notes after them.", "values": {"filled_shells": {"Zn 3d": {"electrons_per_atom": 9.9, "centre_eV": -4.04, "lower_mark_eV": -5.4, "upper_mark_eV": -2.0}, "As 4s": {"electrons_per_atom": 0.5, "centre_eV": -9.29, "lower_mark_eV": -10.5, "upper_mark_eV": -5.4}, "As 4p": {"electrons_per_atom": 1.2, "centre_eV": -5.25, "lower_mark_eV": -7.7, "upper_mark_eV": -2.3}, "O 2p": {"electrons_per_atom": 5.1, "centre_eV": -2.95, "lower_mark_eV": -6.8, "upper_mark_eV": -0.8}}, "shares_within_0.3_eV_of_the_valence_band_top_percent": {"O 2p": 76, "Zn 3d": 22, "the rest": 2}, "shares_within_0.3_eV_of_the_conduction_band_bottom_percent": {"As 4s": 26, "O 2p": 15, "the rest": 58}, "shares_of_the_highest_filled_state_percent": {"O 2p": 77, "Zn 3d": 22, "the rest": 1}, "shares_of_the_lowest_empty_state_percent": {"As 4s": 26, "O 2p": 12, "the rest": 62}}, "structure": {"cell": {"a": 7.063, "b": 8.388, "c": 9.681, "beta": 108.44}, "sites": [["Zn", "8f", 0.0351, 0.1848, 0.4834], ["As", "8f", 0.2084, 0.4969, 0.7042], ["O", "4e", 0, 0.565, 0.25], ["O", "8f", 0.1059, 0.0125, 0.6365], ["O", "8f", 0.172, 0.3409, 0.1022], ["O", "8f", 0.2472, 0.3353, 0.6136]], "relaxed_in": "r²SCAN", "starting_structure": "a calculated one from the Alexandria database"}, "ground_state": {"method": "r²SCAN", "program": "our DFT code", "energy_above_hull_meV_per_atom": 1, "magnetic_order": "none"}, "notes_on_the_results": {"notes": ["The rest of the states lies in shells that aren't named, such as most elements' outer s, or in no orbital, as between the atoms. At the conduction-band bottom it is so large that the named shells are a poor description. Most metals' empty p shells aren't projected on, so their neighbours' counts and shares take in part of that weight."]}, "run_times": {"this_property": ["Our DFT code, r²SCAN single point with density of states (22 atoms, 75 k-points, 726-point k-mesh for the density of states): 32 s on 16 vCPUs (AMD EPYC)."]}}